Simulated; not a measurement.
{"formula": "CaCu2ZnAl", "space_group": "Imm2", "property": "plasma frequency and Fermi velocity", "method": {"name": "r²SCAN", "program": "The DFT code and BoltzTraP2 26.3.1", "known_error": "In our tests on 28 metals, its plasma frequencies missed the measured ones by 13% in the median and were mostly too high, most of all in the magnets Fe and FeSn, at 1.7 and 2.6 times the measured."}, "notes": ["BoltzTraP2 interpolated the bands from 980 irreducible k-points. The sums over the Fermi surface are at 300 K, without spin–orbit coupling. The plasma frequency is Drude's, unscreened. All electrons are taken to have one mean free path λ, which isn't calculated. Correlations that make electrons heavier are left out."], "structure": {"cell": {"a": 3.895, "b": 4.126, "c": 10.854}, "sites": [["Ca", "2a", 0, 0, 0], ["Cu", "2a", 0, 0, 0.3908], ["Cu", "2b", 0, 0.5, 0.2601], ["Zn", "2a", 0, 0, 0.6163], ["Al", "2b", 0, 0.5, 0.7567]], "relaxed_in": "r²SCAN", "starting_structure": "a calculated one from the Alexandria database"}, "values": {"plasma_frequency_eV": 6.57, "rms_fermi_velocity_1e5_m_per_s": 7.26, "resistivity_times_mean_free_path_1e-16_ohm_m2": 9.49, "lowest_plasma_frequency_eV": 5.85, "highest_plasma_frequency_eV": 7.21, "resistivity_times_mean_free_path_along_best_axis_1e-16_ohm_m2": 8.22, "resistivity_times_mean_free_path_along_worst_axis_1e-16_ohm_m2": 12.0}, "ground_state": {"method": "r²SCAN", "program": "dft", "energy_above_hull_meV_per_atom": 100, "magnetic_order": "none"}, "notes_on_the_results": {"notes": ["The plasma frequency is 7.21 eV along a, 6.59 along b and 5.85 along c, with a root mean square of 6.57. On their own k-mesh, these sums have 0.55 states per eV and atom at the Fermi level.", "The resistivity times λ is 8.22 × 10⁻¹⁶ Ω m² along a, 9.01 along b and 12.0 along c, with a harmonic mean of 9.49."]}, "run_times": {"this_property": ["r²SCAN single point with band energies, 4 runs (5 atoms, 480 k-points): from 20 s (bands at 408 k-points) to 47 s (bands at 320 k-points) on 4 vCPUs, summing to 1.9 min.", "r²SCAN single point with band energies (5 atoms, 480 k-points, bands at 980 k-points): 17 s on 16 vCPUs (AMD EPYC).", "BoltzTraP2, band interpolation and Boltzmann transport, 3 runs (5 atoms, 5 bands): from 10 s (408 irreducible k-points) to 13 s (980 irreducible k-points) on 4 vCPUs (AMD EPYC), summing to 35 s.", "Together these used 14 vCPU-minutes."]}}